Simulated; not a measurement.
{"formula": "Li8RhO6", "space_group": "R-3", "property": "band gap", "method": {"name": "HSE06, without phonons or spin–orbit coupling", "program": "dft", "known_error": "In our one test on a magnet of a 4d or 5d metal HSE06's gap was about 2 eV wider than the measured one, and in 44 magnetic insulators of 3d metals it missed by 0.7 eV on average."}, "notes": ["Whether the gap is direct is judged in the zone of the magnetic cell, which is twice as large as the crystal's primitive cell and folds its bands.", "An atomic sphere holds only a third to three quarters of a 4d or 5d ion's spin.", "The remaining notes are on the crystal's structure and ground state.", "r²SCAN can choose the wrong magnetic order, or give one to a crystal that really has none."], "caution": "Some of these results are doubtful; see the notes after them.", "structure": {"cell": {"a": 5.372, "c": 14.88}, "sites": [["Li", "6c", 0, 0, 0.3407], ["Li", "18f", 0.0172, 0.3178, 0.2161], ["Rh", "3a", 0, 0, 0], ["O", "18f", 0.0104, 0.3151, 0.0795]], "relaxed_in": "r²SCAN", "starting_structure": "a calculated one, made by putting other elements into a structure from the Materials Project or the Crystallography Open Database and relaxing it with the learned potential PET-OMat"}, "values": {"band_gap_eV": 1.75, "gap_type": "direct", "least_direct_gap_eV": 1.75, "sizes_of_the_largest_moments_within_atomic_spheres_μB": {"Rh": 0.61}}, "ground_state": {"method": "r²SCAN", "program": "dft", "energy_above_hull_meV_per_atom": 8, "band_gap_eV": 0.24, "magnetic_order": "antiferromagnetic"}, "notes_on_the_results": {"notes": ["HSE06 can hold up moments and open a false gap in a compound of a 4d or 5d metal that is really a metal, as many ruthenates and molybdates are.", "The remaining notes are on the crystal's structure and ground state.", "In its magnetic order, a distortion strains the crystal by up to 1.3% and shifts atoms by up to 0.06 Å, which is averaged out in the structure that is given.", "The ground state leaves out spin–orbit coupling, which is strong on Rh, and can change or remove the moments, and with them the order and any gap."]}, "run_times": {"this_property": ["HSE06 single point (30 atoms, 32 k-points, spin-polarised): 82 s on 16 vCPUs (Intel Xeon).", "HSE06 single point with band energies (30 atoms, 32 k-points, bands at 7 k-points, spin-polarised): 85 s on 16 vCPUs (Intel Xeon).", "Together these used 45 vCPU-minutes."]}}